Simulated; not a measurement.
{"formula": "Li3ScBr4Cl2", "space_group": "C2", "property": "electric field gradients and quadrupole couplings", "method": {"name": "r²SCAN", "program": "dft", "known_error": "In our tests on 74 crystals, 83 quadrupole couplings of various elements lay typically 10% from the measured ones, and within 25% four times in five, though small ones can be far off."}, "notes": ["The gradients are for atoms at rest. Vzz is the tensor's principal value of largest size. A coupling is the size of eQVzz/h, for the isotope's tabulated quadrupole moment Q (Stone, IAEA, INDC(NDS)-0833, 2021). A site's number counts its element's sites in the structure's order.", "The remaining notes are on the crystal's structure and ground state.", "The gap of a halide in r²SCAN is typically 25 to 35% too narrow, by our tests."], "caution": "Some of these results are doubtful; see the notes after them.", "values": {"sites": {"Li1": {"Vzz_1e21_V_per_m2": 0.053, "asymmetry": 0.0, "isotope": "7Li", "quadrupole_coupling_size_MHz": 0.051, "highest_NQR_line_MHz": 0.026}, "Li2": {"Vzz_1e21_V_per_m2": -0.037, "asymmetry": 0.06, "isotope": "7Li", "quadrupole_coupling_size_MHz": 0.035, "highest_NQR_line_MHz": 0.018}, "Li3": {"Vzz_1e21_V_per_m2": 0.044, "asymmetry": 0.83, "isotope": "7Li", "quadrupole_coupling_size_MHz": 0.043, "highest_NQR_line_MHz": 0.024}, "Sc": {"Vzz_1e21_V_per_m2": -0.5, "asymmetry": 0.37, "isotope": "45Sc", "quadrupole_coupling_size_MHz": 2.69, "highest_NQR_line_MHz": 0.567}, "Br1": {"Vzz_1e21_V_per_m2": -7.54, "asymmetry": 0.82, "isotope": "79Br", "quadrupole_coupling_size_MHz": 56.3, "highest_NQR_line_MHz": 31.1}, "Br2": {"Vzz_1e21_V_per_m2": 11.3, "asymmetry": 0.16, "isotope": "79Br", "quadrupole_coupling_size_MHz": 84.4, "highest_NQR_line_MHz": 42.4}, "Cl": {"Vzz_1e21_V_per_m2": -3.0, "asymmetry": 0.84, "Vzz_axis": "at 84° to its shortest bond (to Sc)", "isotope": "35Cl", "quadrupole_coupling_size_MHz": 5.94, "highest_NQR_line_MHz": 3.3}}}, "structure": {"cell": {"a": 6.632, "b": 11.445, "c": 6.69, "beta": 109.83}, "sites": [["Li", "2a", 0, 0, 0], ["Li", "2a", 0, 0.3268, 0], ["Li", "2b", 0, 0.5284, 0.5], ["Sc", "2a", 0, 0.6657, 0], ["Br", "4c", 0.2377, 0.5017, 0.252], ["Br", "4c", 0.2461, 0.829, 0.239], ["Cl", "4c", 0.243, 0.6573, 0.7831]], "relaxed_in": "r²SCAN", "starting_structure": "a calculated one, made by putting other elements into a structure from the Materials Project or the Crystallography Open Database and relaxing it with the learned potential PET-OMat"}, "ground_state": {"method": "r²SCAN", "program": "dft", "energy_above_hull_meV_per_atom": 9, "magnetic_order": "none"}, "notes_on_the_results": {"notes": ["By Löwdin's projections, Cl's p orbital along the axis of Vzz holds 1.91 electrons, and the two across it 1.86 each on average. These counts move charge from anions to cations, so they compare only between sites with like neighbours, and to about 0.03 electron. In our tests an imbalance of under 0.2 electron followed the gradient poorly.", "Where the asymmetry is near 1, Vzz's sign and axis say little."]}, "run_times": {"this_property": ["r²SCAN single point with electric field gradients (10 atoms, 180 k-points): 32 s on 4 vCPUs (Intel Xeon).", "r²SCAN single point (10 atoms, 180 k-points): 24 s on 4 vCPUs (Intel Xeon).", "Together these used 3.7 vCPU-minutes."]}}